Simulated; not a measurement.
{"formula": "Zn2AsI", "space_group": "I-42d", "property": "refractive index and optical absorption", "method": {"name": "r²SCAN+rVV10 by independent particles, moved to HSE06's gap, without excitons, local fields, phonons or spin–orbit coupling", "program": "dft", "known_error": "In our tests on 54 crystals with direct gaps over 1.2 eV, it missed the refractive index measured below the gap by 3% on average, while Abbe numbers were about a quarter too high, and absorption near the edge was often only half the measured."}, "notes": ["If p, d or f levels of I form a band edge, spin–orbit coupling mixes them, which can shrink the spread between polarisations.", "The onsets share the error of HSE06's gap. In our tests on 150 semiconductors to which it gave 1 to 4 eV, HSE06 missed the measured gap by 0.3 eV on average, and was up to about 1 eV too narrow in ionic ones.", "The remaining notes are on the crystal's structure and ground state.", "The gap in r²SCAN+rVV10 is typically 20 to 30% too narrow, by our tests.", "With spin–orbit coupling a gap in r²SCAN+rVV10 is usually too narrow, so it needn't be nearer the real one than the gap without."], "caution": "Some of these results are doubtful; see the notes after them.", "structure": {"cell": {"a": 5.992, "c": 11.924}, "sites": [["Zn", "8d", 0.1769, 0.25, 0.125], ["As", "4a", 0, 0, 0], ["I", "4b", 0, 0, 0.5]], "relaxed_in": "r²SCAN+rVV10", "starting_structure": "a calculated one from the Open Quantum Materials Database"}, "values": {"refractive_index_at_long_wavelengths": 2.6, "electronic_permittivity": 6.77, "refractive_index_at_589_nm": 2.86, "refractive_index_at_589_nm_by_polarisation": {"across c": 2.86, "along c": 2.85}, "birefringence_at_long_wavelengths": 0.006, "birefringence_at_589_nm": 0.01, "abbe_number": null, "onset_of_direct_absorption_at_1_per_μm_eV": 2.35, "onset_above_band_gap_eV": 0.05, "onset_of_direct_absorption_at_10_per_μm_eV": 3.34, "direct_absorption_at_589_nm_per_μm": 0, "efficiency_of_an_ideal_solar_cell_0.5_μm_thick_by_direct_absorption_percent": 14.7}, "ground_state": {"method": "r²SCAN+rVV10", "program": "dft", "energy_above_hull_meV_per_atom": 3, "magnetic_order": "none"}, "notes_on_the_results": {"notes": ["Every transition is moved up by 0.47 eV, which makes the least direct gap 2.30 eV, as in HSE06. That is also its band gap.", "The transition across r²SCAN+rVV10's least direct gap, at Γ, is allowed: its Kane energy 2|p|²/m is 8.66 eV, as a mean over polarisations (13 across c and 0.00 along c). That is summed over the 2 transitions within about 0.03 eV of the lowest.", "Some polarisation reaches 1 per μm at 2.33 eV, and at 2.54 eV all of them do, a spread of 0.22 eV. By axis, it is first reached at 2.33 eV across c and 2.54 eV along c.", "Up to 9 eV, the mean ε₂, smoothed by 0.1 eV, has peaks of 11 at 4.8 eV and 12 at 5.4 eV.", "The mean index rises by 0.2539 from 656 to 486 nm, for an Abbe number of 7.3, which doesn't count, since the crystal absorbs at or near those wavelengths.", "Sunlight (AM1.5G) offers 9.0 mA/cm² above the band gap of 2.30 eV, of which a film 500 nm thick on a mirror, with no reflection at its front, absorbs 8.0. With only the radiative loss of a perfect absorber with that gap, a film's efficiency would be 14.7%.", "Spin–orbit coupling, which is left out, narrows the least direct gap by 0.20 eV, and may move the onsets by as much. The absorption at 589 nm could then be much stronger."]}, "run_times": {"this_property": ["HSE06 single point with band energies (8 atoms, 75 k-points, bands at 4 k-points): 39 s on 16 vCPUs (AMD EPYC).", "r²SCAN+rVV10 single point with independent-particle optics (8 atoms, 75 k-points, 95 bands, k·p interpolation between the k-points): 48 s on 4 vCPUs (Intel Xeon).", "r²SCAN+rVV10 single point with independent-particle optics (8 atoms, 75 k-points, 1 k-point for the optics, 15 empty bands): 47 s on 4 vCPUs (Intel Xeon).", "Together these used 17 vCPU-minutes."]}}